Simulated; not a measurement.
{"formula": "K2RuF8", "space_group": "C2/m", "property": "magnetic ground state among collinear orders", "method": {"name": "r²SCAN", "program": "dft", "known_error": "On insulators without a U in our tests, it told rightly whether a magnet has a net moment or is an antiferromagnet in 124 of 135, missed measured ordered moments by 0.4 μB on average, and gave an order to 9 of 22 that really have none. Its competing phases and elements may have used any of our builds. Put on one zero, their energies agreed within 0.13 meV per atom in nine of ten, but about one magnetic run in fifty ended in another state."}, "notes": ["The moments are spins alone, and a site's is that within a sphere whose radius is about 0.4 of its atom's shortest bond. That holds only a third to three quarters of a 4d or 5d ion's spin.", "A label such as F1 counts that element's sites, in the structure's order."], "caution": "Some of these results are doubtful; see the notes after them.", "values": {"magnetic_order": "antiferromagnetic", "kind_of_order_is_decided_in_this_method": false, "net_moment_μB_per_formula_unit": 0.0, "site_moments_μB": {"Ru": [1.61, -1.61], "F1": [0.13, -0.13], "F2": [0.48, -0.48], "F3": [0.11, -0.11]}, "list_of_orders": [{"order": "the ground state's order (spins opposed in all of the Ru–Ru pairs at 4.90 Å and half at 6.78 Å)", "energy_meV_per_magnetic_atom": -0.9}, {"order": "spins opposed in all of the Ru–Ru pairs at 4.90 Å and all at 6.78 Å, with other directions of the spins on F (a net 1.0 μB per formula unit)", "energy_meV_per_magnetic_atom": -0.8}, {"order": "the same order of the metal spins, with other directions of the spins on F (a net 1.0 μB per formula unit)", "energy_meV_per_magnetic_atom": -0.7}, {"order": "spins opposed in all of the Ru–Ru pairs at 4.90 Å and none at 6.78 Å, with other directions of the spins on F (a net 1.0 μB per formula unit)", "energy_meV_per_magnetic_atom": -0.7}, {"order": "parallel spins (a net 2.0 μB per formula unit)", "energy_meV_per_magnetic_atom": 0}]}, "structure": {"cell": {"a": 10.968, "b": 7.963, "c": 4.898, "beta": 113.78}, "sites": [["K", "4i", 0.3297, 0, 0.6931], ["Ru", "2a", 0, 0, 0], ["F", "4i", 0.1063, 0, 0.7855], ["F", "4i", 0.4301, 0, 0.2941], ["F", "8j", 0.1112, 0.165, 0.2495]], "relaxed_in": "r²SCAN", "starting_structure": "a calculated one from the Alexandria database"}, "ground_state": {"method": "r²SCAN", "program": "dft", "energy_above_hull_meV_per_atom": 31}, "notes_on_the_results": {"notes": ["By their coarse meshes of k-points, the list's energies can be several meV off.", "The lowest orders that were compared lie within 1 meV per magnetic atom of each other, so in this method the crystal would order only below about 10 K, if at all, unless other pairs of spins couple more strongly.", "The magnetic order is undecided, since the lowest states are too close to rank with confidence. One of them has a net moment of 1.0 μB per formula unit, and the values are for another. Spins are opposed in all of the Ru–Ru pairs at 4.90 Å and in half at 6.78 Å. The spins form alternating (1 1 −1) layers, 4.2 Å apart.", "This is the lowest state found from 26 collinear starts. The list's distances and energies, per Ru, are from rougher runs with fewer k-points, on one structure close to the final one. With the full k-points, and relaxed only where that promised a gain, this state lies 0.9 meV per Ru below parallel spins. Relaxing this order promised next to no gain, so its structure is the one to which the parallel start relaxed. In the rougher runs, an opposed order at −0.3 meV per Ru has a gap in r²SCAN that is 0.07 eV wider than parallel spins'. In the list, each spin on F was started as it lies to its nearest metal spin in this state, unless it has other directions. The list leaves out further states, from −0.6 up.", "Without a U, the gap in r²SCAN of a compound with moments on an open d shell can be several times too narrow.", "The ground state leaves out spin–orbit coupling, which is strong on Ru, and can change or remove the moments, and with them the order and any gap."]}}